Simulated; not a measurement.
{"formula": "Ba5Sr5Mg2", "space_group": "C2/m", "property": "electric field gradients and quadrupole couplings", "method": {"name": "r²SCAN", "program": "dft", "known_error": "In our tests on 74 crystals, none a known magnet or with a U, 83 quadrupole couplings lay typically 10% from the measured ones, but small ones can be far off, and in four salts with nearly degenerate d orbitals Fe's Mössbauer splittings were mostly 1.6 to 3 times too large."}, "notes": ["The gradients are for atoms at rest. Vzz is the tensor's principal value of largest size. A coupling is the size of eQVzz/h, for the isotope's tabulated quadrupole moment Q (Stone, IAEA, INDC(NDS)-0833, 2021). A site's number counts its element's sites in the structure's order.", "The gradients are those of the magnetic state, whose order, uneven filling of the orbitals or slight distortion can give a site a gradient or an asymmetry that the structure's symmetry forbids. Where it makes a site's atoms differ, the largest is given. An NQR line leaves out the hyperfine field of that order, which would split it."], "caution": "Some of these results are doubtful; see the notes after them.", "structure": {"cell": {"a": 18.871, "b": 6.332, "c": 12.516, "beta": 120.22}, "sites": [["Ba", "2a", 0, 0, 0], ["Ba", "4i", 0.1128, 0, 0.8028], ["Ba", "4i", 0.1636, 0, 0.4975], ["Sr", "2d", 0, 0.5, 0.5], ["Sr", "4i", 0.2455, 0, 0.2029], ["Sr", "4i", 0.4251, 0, 0.7782], ["Mg", "4i", 0.3508, 0, 0.9945]], "relaxed_in": "r²SCAN", "starting_structure": "a calculated one from the Alexandria database"}, "values": {"sites": {"Ba1": {"Vzz_1e21_V_per_m2": 4.49, "asymmetry": 0.42, "isotope": "137Ba", "quadrupole_coupling_size_MHz": 25.6, "highest_NQR_line_MHz": 13.2}, "Ba2": {"Vzz_1e21_V_per_m2": 6.36, "asymmetry": 0.14, "isotope": "137Ba", "quadrupole_coupling_size_MHz": 36.3, "highest_NQR_line_MHz": 18.2}, "Ba3": {"Vzz_1e21_V_per_m2": -3.75, "asymmetry": 0.48, "isotope": "137Ba", "quadrupole_coupling_size_MHz": 21.4, "highest_NQR_line_MHz": 11.1}, "Sr1": {"Vzz_1e21_V_per_m2": -1.92, "asymmetry": 0.55, "isotope": "87Sr", "quadrupole_coupling_size_MHz": 14.1, "highest_NQR_line_MHz": 2.3}, "Sr2": {"Vzz_1e21_V_per_m2": 1.8, "asymmetry": 0.36, "isotope": "87Sr", "quadrupole_coupling_size_MHz": 13.3, "highest_NQR_line_MHz": 2.19}, "Sr3": {"Vzz_1e21_V_per_m2": -2.37, "asymmetry": 0.98, "isotope": "87Sr", "quadrupole_coupling_size_MHz": 17.5, "highest_NQR_line_MHz": 2.67}, "Mg": {"Vzz_1e21_V_per_m2": -0.69, "asymmetry": 0.41, "Vzz_axis": "along b", "isotope": "25Mg", "quadrupole_coupling_size_MHz": 3.31, "highest_NQR_line_MHz": 0.964}}}, "ground_state": {"method": "r²SCAN", "program": "dft", "energy_above_hull_meV_per_atom": 57, "magnetic_order": "antiferromagnetic"}, "notes_on_the_results": {"notes": ["At Ba1, Ba2, Ba3, Sr1, Sr2 and Sr3, a coarser mesh of k-points may change the gradient by up to a quarter, or by 0.04 × 10²¹ V/m² where it is small.", "Where the asymmetry is near 1, Vzz's sign and axis say little.", "The remaining notes are on the crystal's structure and ground state.", "Only some starts reach its moments, and DFT often gives such a metal moments that the real one lacks, so this one's may not be real.", "In its magnetic order, a distortion strains the crystal by up to 0.5% and shifts atoms by up to 0.03 Å, which is averaged out in the structure that is given."]}, "run_times": {"this_property": ["r²SCAN single point with electric field gradients, with its SCF unconverged, 4 runs (24 atoms, spin-polarised): from 10 min (80 k-points) to 89 min (168 k-points) on 16 vCPUs (AMD EPYC), summing to 2.8 h.", "r²SCAN single point with electric field gradients, 2 runs (24 atoms, spin-polarised): 18 min (80 k-points) and 35 min (168 k-points) on 32 vCPUs.", "Together these used 72 vCPU-hours."]}}